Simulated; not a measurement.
{"formula": "RuO2", "space_group": "P4_2/mnm", "property": "optical response and colour of a metal", "method": {"name": "r²SCAN", "program": "dft", "known_error": "In our tests on 21 metals, its reflectance near 633 nm missed the measured one by 4 percentage points in the median, but by 19 to 28 in copper, TiN and AuAl₂, and in an earlier test by 38 in VN."}, "notes": ["The spectrum is that of independent particles, without local fields or spin–orbit coupling. The free electrons' damping isn't calculated, but taken as 0.1 eV. The transitions between bands are smeared by 0.1 eV, and their lifetimes, which would smooth peaks and dips, are left out.", "A reflectance is a flat surface's at normal incidence, and the colour is that of its mirror reflection in daylight. They and ε are means over polarisations. The film is free-standing and has that mean ε, and the sunlight is AM1.5G. The sphere is far smaller than the wavelength, and a value for a range is a mean over photon energy. The dip is the lowest clear local minimum from 390 to 750 nm, and its place is only rough.", "These are the figures of the magnetic order that is given, and can change much with that order. The plasma energy and colour can be far off if the moments are false.", "The lowest plasmon is taken as the first energy at which ε₁ rises through zero with an ε₂ under 2, or under 5 if that zero is sharp. The strongest peak of energy loss can lie far higher. Over 8 eV ε₁ often grazes zero, so the plasmon can be many eV wide, and another zero could have counted. Its energy hasn't been tested against measurement.", "The remaining notes are on the crystal's structure and ground state.", "Without a U, r²SCAN can turn an insulating oxide or halide with moments into a metal.", "r²SCAN can give a metal moments that are too large, or that the real one lacks, and can choose the wrong order."], "caution": "The crystal's structure or ground state is in some doubt; see the notes after the results.", "values": {"unscreened_plasma_energy_of_free_electrons_eV": 2.82, "polarisation_of_plasmon_and_onset": "none, as they are those of the mean ε", "lowest_plasmon_eV": 10.51, "interband_onset_eV": null, "reflectance_percent": {"450 nm": 23, "550 nm": 37, "633 nm": 44, "650 nm": 44}, "permittivity_at_633_nm": {"ε1": -0.76, "ε2": 10}, "dip_in_reflectance": {"wavelength_nm": 490, "reflectance_percent": 20}, "interband_ε2": {"0.5 eV": 17, "0.75 eV": 23, "1 eV": 19, "1.25 eV": 18, "1.5 eV": 17, "2 eV": 9.6, "3 eV": 5.9, "5 eV": 5.1}, "plasmonic_quality_−ε1/ε2_at_633_nm": 0.07, "colour_CIELAB": {"L*": 66, "a*": 7, "b*": 19, "C*": 21}, "sunlight_absorbed_by_an_opaque_piece_percent": 57, "daylight_through_a_10_nm_film_percent": 54, "width_of_hyperbolic_range_eV": 0.0, "absorption_of_a_small_sphere_in_water_um2_per_um3": {"400 to 700 nm": 21, "700 to 1350 nm": 8.4}, "mean_interband_ε2_from_800_to_2500_nm": 19}, "measured": ["The measured plasma energy is 3.16 eV, in the basal plane, for light polarised along a, at 10 K and at room temperature, from optical reflectivity, on a single crystal (Wenzel et al., arXiv:2407.11148, 2024).", "Measured: plasma energy 5.22 eV (Drude term of Drude-Lorentz fit, bulk)."], "structure": {"cell": {"a": 4.497, "c": 3.11}, "sites": [["Ru", "2a", 0, 0, 0], ["O", "4f", 0.3045, 0.3045, 0]], "relaxed_in": "r²SCAN", "starting_structure": "a measured one from the Crystallography Open Database"}, "ground_state": {"method": "r²SCAN", "program": "dft", "energy_above_hull_meV_per_atom": 0, "magnetic_order": "antiferromagnetic"}, "notes_on_the_results": {"notes": ["The free electrons' plasma energy is 2.82 eV (2.8 across c and 2.9 along c). The mean ε₁ first rises through zero at 0.60 eV, but with an ε₂ of 21 that is too damped to count as a plasmon. The lowest zero that is sharp, or has little loss, is the plasmon at 10.51 eV.", "Up to 8 eV, the mean ε₂ of the transitions between bands has local peaks of 23 at 0.8 eV, 8.4 at 3.7 eV, 7.5 at 5.5 eV and 8.0 at 7.4 eV. It is already over 1 at 0.3 eV, the lowest energy that is looked at, so no onset is given. A clear window, in which it stays under 1 just above the plasmon, is looked for only where the plasmon lies under 5 eV.", "At 633 nm, by axis, ε is −1.5 + 11i across c and 0.78 + 7.8i along c. Depending on the polarisation, it reflects 47% across c and 36% along c, a contrast of 11 points.", "Between 0.5 and 5 eV, a small sphere of it in water absorbs with its most prominent peak at 2.32 eV, where its cross-section for each volume is 33 μm² per μm³ and ε is −0.97 + 5.1i for the polarisation that absorbs most. The sphere's plasmon needs ε₁ near −3.5 and a small ε₂.", "From 1.41 eV to 2.39 eV, ε₁ is negative for one polarisation and positive for another, and that is the widest of several such stretches. But to count as hyperbolic it has to be larger in size than ε₂ in both, and no such range is 0.05 eV wide. Within that stretch it comes nearest at 2.16 eV, where ε is −2.6 + 7.5i across c and 2.3 + 6.2i along c.", "The remaining notes are on the crystal's structure and ground state.", "The ground state leaves out spin–orbit coupling, which is strong on Ru, and can change or remove the moments, and with them the order and any gap."]}, "run_times": {"this_property": ["r²SCAN single point with independent-particle optics (6 atoms, 1,408 k-points, 32 empty bands, spin-polarised): 39 min on 4 vCPUs (AMD EPYC)."]}}